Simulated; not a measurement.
{"formula": "IrPS", "space_group": "P2_13", "property": "relaxed structure and formation energy", "method": {"name": "r²SCAN", "program": "our DFT code", "known_error": "On compounds other than oxides and halides in our tests, it missed measured formation enthalpies by 0.06 eV per atom and volumes by 1.6% on average. Its competing phases and elements may have used any of our builds. Put on one zero, their energies agreed within 0.13 meV per atom in nine of ten, but about one magnetic run in fifty ended in another state."}, "notes": ["A learned potential took the relaxation's first steps, and DFT finished it. No distortion of lower symmetry was looked for, except any that an order of spins or orbitals brings, so the crystal may be unstable against one.", "The values with spin–orbit coupling rest on a further run, with no atom moved. All the others leave it out. In our tests on six compounds, our DFT code and VASP differed by 0.01 eV per atom on average in the coupling's effect on the formation energy.", "The hull is built from a list of measured and predicted phases of these elements, in the same method. Most of those were relaxed by a learned potential and then loosely by DFT, which in a few left the potential's cell as it was.", "In our tests the cohesive energies of 22 transition metals missed by 0.4 eV per atom on average, and a compound carries its elements' errors in proportion.", "The formation energy is relative to fcc Ir, black P (measured enthalpies usually start from red P or else from white P, which lies higher) and orthorhombic S₈.", "The relaxed crystal is itself among the listed phases, one from the Materials Project.", "The gap in r²SCAN is typically 20 to 30% too narrow, by our tests."], "values": {"formation_energy_eV_per_atom": -0.872, "energy_above_hull_meV_per_atom": 14, "cohesive_energy_eV_per_atom": 5.36, "band_gap_eV": 2.1, "gap_is_direct": false, "least_direct_gap_eV": 2.61, "density_g_per_cm3": 9.31, "volume_Å3_per_atom": 15.17, "magnetic_order": "none", "formation_energy_with_spin_orbit_eV_per_atom": -0.861, "band_gap_with_spin_orbit_eV": 2.04, "least_direct_gap_with_spin_orbit_eV": 2.54, "dimensions_of_bonding": 3, "is_polar": false, "nearest_neighbours_Å": {"P–S": 2.18, "Ir–P": 2.34}, "neighbours": {"Ir": "3 P at 2.34 Å and 3 S at 2.41 Å [IrP₃S₃ octahedron, angles 86 to 96°]", "P": "1 S at 2.18 Å and 3 Ir at 2.34 Å", "S": "1 P at 2.18 Å and 3 Ir at 2.41 Å"}, "shortest_distances_of_other_pairs_Å": {"Ir–Ir": 3.96}, "lowest_mixture_of_other_formulas": [{"formula": "IrP2", "space_group": "P2_1/c", "share_of_atoms": 0.5, "formation_energy_eV_per_atom": -0.829, "structure_is_from": "the Materials Project"}, {"formula": "IrS2", "space_group": "Pnma", "share_of_atoms": 0.5, "formation_energy_eV_per_atom": -0.52, "structure_is_from": "the Materials Project"}], "energy_above_that_mixture_meV_per_atom": -198}, "measured": ["Measured on IrPS (pyrite type): density 9.4 g/cm³ (298 K, X-ray density)."], "structure": {"cell": {"a": 5.667}, "sites": [["Ir", "4a", 0.2562, 0.2562, 0.2562], ["P", "4a", 0.8616, 0.8616, 0.8616], ["S", "4a", 0.64, 0.64, 0.64]], "relaxed_in": "r²SCAN", "before_relaxation": {"source": "a calculated one from the Materials Project", "space_group": "P2_13", "cell": {"a": 5.67}, "sites": [["Ir", "4a", 0.2561, 0.2561, 0.2561], ["P", "4a", 0.8612, 0.8612, 0.8612], ["S", "4a", 0.6403, 0.6403, 0.6403]]}}, "notes_on_the_results": {"notes": ["Through its 3 S, Ir shares corners with 6 Ir (Ir–S–Ir 114°). That count leaves out P.", "The crystal lies 14 meV per atom above another structure of this formula, one built by analogy with a form of IrSbS, in space group Pca2_1. That structure has a formation energy of −0.886 eV per atom and 15.2 Å³ per atom, and is listed with 12 atoms in its primitive cell. On its own mesh of k-points, that structure's gap is 1.9 eV in r²SCAN.", "No moments survive from a start with parallel spins.", "The band gap is indirect, from a point near k = (0.43, 0.43, 0) to Γ. The least direct gap lies at a point near k = (0.42, 0.35, 0). Here k is in the reciprocal axes of the conventional cell."]}, "run_times": {"relaxation_and_ground_state": ["Our DFT code, r²SCAN single point, 3 runs (12 atoms): from 7 s (32 k-points) to 14 s (54 k-points, spin-polarised) on 4 vCPUs (AMD EPYC), summing to 32 s.", "Our DFT code, r²SCAN relaxation (12 atoms, 54 k-points, 5 steps): 14 s on 4 vCPUs (AMD EPYC).", "Our DFT code, r²SCAN single point with band energies, 4 runs (12 atoms, 54 k-points): from 8 s (bands at 7 k-points) to 11 s (bands at 32 k-points) on 4 vCPUs (AMD EPYC), summing to 39 s.", "Our DFT code, r²SCAN+SOC single point with band energies, 2 runs (12 atoms, 32 k-points, bands at 12 k-points): 20 to 25 s each on 4 vCPUs (AMD EPYC).", "Together these used 8.7 vCPU-minutes."]}}